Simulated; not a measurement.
{"formula": "TiV5Au2", "space_group": "P-4m2", "property": "electric field gradients and quadrupole couplings", "method": {"name": "r²SCAN", "program": "dft", "known_error": "These runs use the DFT code's usual PAW data, as the ground state did."}, "notes": ["The gradients are for atoms at rest. Vzz is the tensor's principal value of largest size. A coupling is the size of eQVzz/h, for the isotope's tabulated quadrupole moment Q (Stone, IAEA, INDC(NDS)-0833, 2021). A site's number counts its element's sites in the structure's order.", "Spin–orbit coupling is left out, which can move the gradients at and beside Au. In our tests it moved some heavy elements' by next to nothing, and Bi's in Bi₂Se₃ by over half.", "The gradients are those of the magnetic state, whose order, uneven filling of the orbitals or slight distortion can give a site a gradient or an asymmetry that the structure's symmetry forbids. Where it makes a site's atoms differ, the largest is given. An NQR line leaves out the hyperfine field of that order, which would split it.", "The remaining notes are on the crystal's structure and ground state.", "r²SCAN can give a metal moments that are too large, or that the real one lacks, and can choose the wrong order."], "caution": "Some of these results are doubtful; see the notes after them.", "structure": {"cell": {"a": 4.909, "c": 4.938}, "sites": [["Ti", "1a", 0, 0, 0], ["V", "1d", 0, 0, 0.5], ["V", "4k", 0.2478, 0.5, 0.2573], ["Au", "2g", 0, 0.5, 0.7529]], "relaxed_in": "r²SCAN", "starting_structure": "a calculated one from the Open Quantum Materials Database"}, "values": {"sites": {"Ti": {"Vzz_1e21_V_per_m2": 1.05, "asymmetry": 0.01, "isotope": "49Ti", "quadrupole_coupling_size_MHz": 6.29, "highest_NQR_line_MHz": 1.35}, "V1": {"Vzz_1e21_V_per_m2": 0.74, "asymmetry": 0.04, "isotope": "51V", "quadrupole_coupling_size_MHz": 0.933, "highest_NQR_line_MHz": 0.2}, "V2": {"Vzz_1e21_V_per_m2": -0.52, "asymmetry": 0.37, "isotope": "51V", "quadrupole_coupling_size_MHz": 0.648, "highest_NQR_line_MHz": 0.137}, "Au": {"Vzz_1e21_V_per_m2": 1.7, "asymmetry": 0.05, "Vzz_axis": "at right angles to c", "isotope": "197Au", "quadrupole_coupling_size_MHz": 22.5, "highest_NQR_line_MHz": 11.3}}}, "ground_state": {"method": "r²SCAN", "program": "dft", "energy_above_hull_meV_per_atom": null, "magnetic_order": "antiferromagnetic"}, "notes_on_the_results": {"notes": ["Among the atoms of Au, Vzz lies along 2 different directions.", "By Löwdin's projections in the DFT code, Au's d orbitals hold 9.45 electrons, and dxy + dx²−y² − (dxz + dyz)/2 − dz² is +0.01, with z along the axis of Vzz. These counts move charge from anions to cations, so they compare only between sites with like neighbours, and to about 0.03 electron. A positive imbalance makes Vzz more positive, but uneven p orbitals, which aren't counted, often outweigh it.", "The gradient at Au is less sure than the known error says. Those of linear gold(I) were 11 to 38% too small, and those of square-planar gold(III) up to 1.9 mm/s off, most of all where the measured one is near zero.", "At Ti, V1 and V2, a coarser mesh of k-points may change the gradient by up to a quarter, or by 0.04 × 10²¹ V/m² where it is small.", "The remaining notes are on the crystal's structure and ground state.", "In its magnetic order, a distortion strains the crystal by up to 0.3%, which is averaged out in the structure that is given.", "We don't give the energy above the hull, which is in doubt."]}, "run_times": {"this_property": ["r²SCAN single point with electric field gradients (8 atoms, 3,168 k-points, spin-polarised): 4.3 min on 16 vCPUs (Intel Xeon).", "r²SCAN single point with electric field gradients on a coarser k-mesh as a check (8 atoms, 1,458 k-points, spin-polarised): 3.3 min on 16 vCPUs (Intel Xeon).", "r²SCAN single point (8 atoms, 700 k-points, spin-polarised): 76 s on 16 vCPUs (AMD EPYC).", "Together these used 2.4 vCPU-hours."]}}